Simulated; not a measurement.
{"formula": "SrB2S4", "space_group": "P2_1/c", "property": "point defect", "of": {"defect": "interstitial Sr"}, "method": {"name": "HSE06 supercell at one k-point, with the atoms held where r²SCAN left them after a search in PBEsol, and corrected for its size", "program": "VASP 6.6.1, with our DFT code for the band gap and the permittivities, and pydefect 0.10.1 for the correction", "known_error": "This sort of defect wasn't checked systematically, but donors' levels deeper than 0.1 eV were 0.3 eV from measured ones on average, and anion vacancies' 0.5 eV."}, "notes": ["Charges from +2 to 0 were calculated, in a supercell of 84 atoms whose images lie 10.3 Å apart. There, at one mean-value k-point, away from Γ, VASP relaxed eight defect structures with PBEsol, and then, with r²SCAN, the best at each charge that the defect held. A relaxation stops, often at its first step in the second functional, once it is predicted to gain under 4 meV more in the first or 8 meV in the second, and that gain is counted. One that runs out of steps may have up to 50 meV left. The size correction (after Kumagai and Oba) uses a static permittivity of 8.4 to 10.9 by axis.", "Each charge's spin was chosen at a k-point that splits degenerate levels, and in PBEsol unless another came close there, so a higher one may be the true one. Only its likeliest places were calculated, so a lower one may have been missed. Only the nearest neighbours are listed, so longer bonds may be left out.", "The remaining notes are on the crystal's structure and ground state.", "The gap in r²SCAN is typically 20 to 30% too narrow, by our tests."], "caution": "Some of these results are doubtful; see the notes after them.", "structure": {"cell": {"a": 6.512, "b": 14.204, "c": 6.12, "beta": 109.98}, "sites": [["Sr", "4e", 0.1889, 0.1032, 0.3043], ["B", "4e", 0.2709, 0.7278, 0.8202], ["B", "4e", 0.4657, 0.5839, 0.5689], ["S", "4e", 0.0857, 0.7389, 0.0062], ["S", "4e", 0.2673, 0.0075, 0.8563], ["S", "4e", 0.3708, 0.5998, 0.8301], ["S", "4e", 0.4724, 0.1957, 0.0609]], "relaxed_in": "r²SCAN", "starting_structure": "a measured one from the Crystallography Open Database"}, "values": {"host_band_gap_eV": 3.83, "stable_charges": [2, 1, 0], "further_charges_may_be_stable": true, "transition_levels": [{"charges": "+2/+1", "above_valence_band_eV": 2.53, "below_conduction_band_eV": 1.29}, {"charges": "+1/0", "above_valence_band_eV": 3.32, "below_conduction_band_eV": 0.51}]}, "ground_state": {"method": "r²SCAN", "program": "our DFT code", "energy_above_hull_meV_per_atom": 0, "magnetic_order": "none"}, "notes_on_the_results": {"notes": ["VASP then ran HSE06 on three of the defect's structures and on the perfect cell, with the atoms held. Those are the states that were stable in r²SCAN or might become so, and the hybrid hasn't tested any other charge. The valence-band top is the perfect cell's highest level, moved by r²SCAN's step from its k-point to the true top, and the gap of 3.8 eV is HSE06's by our DFT code.", "As the Fermi level rises through the gap, the defect's charge goes from +2 to +1, then 0. (+2/+1) lies 2.53 eV above the valence-band top and 1.29 eV below the conduction-band bottom. (+1/0) lies 3.32 eV above the valence-band top and 0.51 eV below the conduction-band bottom. No negative state was found to be stable in the gap.", "Counting from the valence-band top, the study from r²SCAN's energies, in the same gap, has (+2/+1) at 2.47 eV; (+1/0) at 3.21 eV.", "At a charge of +2, it has 5 S at 2.69 to 2.89 Å and 2 B at 2.88 to 2.99 Å. At a charge of +1, with one unpaired electron and 38% of the atoms' spin on one Sr, it has 5 S at 2.71 to 2.89 Å and 2 B at 2.89 to 3.18 Å, and one S atom has moved 0.8 Å away from it. At a charge of 0, with two unpaired electrons and 57% of the atoms' spin on two Sr and two B, it has 5 S at 2.70 to 2.88 Å and 2 B at 2.88 to 3.15 Å, and one S atom has moved 0.7 Å away from it.", "No run was made at a negative charge, since the search stops where PBEsol shows no level of the defect's own for more electrons, so such a state isn't ruled out.", "HSE06 often makes so wide a gap too narrow, by a few tenths of an eV or, in the widest, by over 2 eV, so levels may lie further from one edge or both than is given, and one just inside the true gap may be missed."]}, "run_times": {"this_property": ["Our DFT code, r²SCAN single point (28 atoms, 20 k-points): 17 s on 4 vCPUs (AMD EPYC).", "Our DFT code, HSE06 single point with band energies (28 atoms, 12 k-points, bands at 1 k-point): 1.8 min on 16 vCPUs (AMD EPYC).", "Our DFT code, r²SCAN single point with band energies (28 atoms, 40 k-points, bands at 4 k-points): 12 s on 16 vCPUs (AMD EPYC).", "Our DFT code, r²SCAN DFPT Γ-point phonons, permittivity and Born charges with their ground state (28 atoms, 20 k-points, 80-point k-mesh for the density and further k-points of its own for the field's response): 2.5 min on 16 vCPUs (AMD EPYC).", "pydefect, finite-size charge corrections, 9 runs: 2 to 3 s each on 4 vCPUs, summing to 23 s.", "Its runs, timed or not, include those on the perfect crystal, and the semilocal search for the defect's structures."]}}